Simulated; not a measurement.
{"material": "BaSi on 3C-SiC(001)", "family": "contacts to silicon carbide", "design": {"semiconductor": "3C-SiC", "face": "(001)", "contact": "BaSi"}, "name": "BaSi on 3C-SiC(001)", "semiconductor": "3C-SiC", "semiconductor_face": "(001)", "contact": "BaSi", "contact_structure": "relaxed from COD 2311051", "contact_space_group": "Cmcm", "spin": "none, so any magnetic order is left out", "terminating_element": null, "segregated_element": null, "method": "Periodic cells of alternating semiconductor and contact, each with two interfaces and its own orientation of the contact, which takes the strain. The learned potential PET-MAD chose each cell's endings and arrangement. Our DFT code then relaxed all but the semiconductor's middle in r²SCAN (PAW, 480 eV). A barrier joins r²SCAN's Fermi level to the bulk's HSE06 band edges through the electrostatic potential in that middle, with spin–orbit coupling in the valence edge. It and the interface energy are means of the cell's two interfaces. The interface energy is against the bulk semiconductor and the strained contact, whose strain energy is the learned potential's, at the chemical potentials given, which are in the middle of any range that is left free, and against the pure element for any added atoms. That with no reservoir has each cell at the potentials that favour it least, of those that the two crystals allow. A relaxation has settled once its forces are under 0.12 eV/Å and the next step promises under 0.03 eV, or once they are under 0.35 eV/Å and two steps have gained under 0.03 eV.", "check_against_measurements": {"summary": "This method failed its comparison with measurements on such contacts. Against 8 published barriers of cleanly laid or reacted contacts on bare 6H-SiC, it was 0.39 eV off (root mean square), and 0.18 eV too high on average. Seven more, on oxygen-covered 3C-SiC, were 0.71 eV too low. Over all 15, the difference between two contacts was 0.51 eV off, which is worse than the 0.41 eV of predicting none, and had the right sign in only 12 of 23 pairs that differ by 0.2 eV or more. Most compounds, and interface energies, are unchecked. The calculated gaps are 0.11 to 0.14 eV under the measured ones in Hara's thesis (Kyoto University). So these values are this method's, and aren't known to be a real contact's.", "properties": {}}, "notes": ["every interface is clean and at 0 K; the search lets the outer 3 to 4 Å of each crystal mix, which for a reactive metal can take up most or all of the contact, as that may be only 11 Å thick", "the search is short and can miss the lowest arrangement, and the barriers have no image lowering or band bending", "the k-mesh is shifted to leave out the zone's centre, so states at a band's very edge aren't sampled; a negative barrier means that the Fermi level lies in the band, and its size is rough", "VASP supplied the band edges' small steps from the k-mesh to the true extrema, and the spin–orbit shift"], "caution": "Some of these results are doubtful; see the notes after them.", "electron_barrier_eV": 0.35, "hole_barrier_eV": 1.87, "hse06_band_gap_eV": 2.22, "interface_energy_J_per_m2": 1.69, "interface_energy_with_no_reservoir_J_per_m2": 2.01, "values_are": "means over the cells", "cells_without_a_result": 0, "barrier_standard_error_eV": 0.19, "barrier_standard_error_is": "from the difference between a cell's two interfaces", "chemical_potentials_against_the_elements_eV": {"Si": -0.36, "C": -0.36, "Ba": -0.71}, "cells": [{"contact_face": "(110)", "contact_strains_percent": [-1.0, -5.8], "area_angstrom2": 75.8, "formula": "C88Ba18Si112", "electron_barrier_eV": 0.29, "hole_barrier_eV": 1.93, "interface_energy_J_per_m2": 1.61, "rough_electron_barriers_at_the_semiconductors_upper_and_lower_faces_from_the_field_in_its_middle_eV": [0.85, -0.27], "k_mesh": [4, 2, 1], "largest_force_eV_per_angstrom": 0.036, "relaxation_settled": true, "thickest_mixed_layer_angstrom": 0.0, "contact_atoms": 33, "contact_atoms_over_3.6_angstrom_from_the_semiconductors": 21, "structure_from_the_learned_potential": {"lattice_angstrom": [[6.157, 0.0, 0.0], [0.0, 12.314, 0.0], [-1.047, 5.604, 40.024]], "species": ["Ba", "Ba", "Ba", "Ba", "Ba", "Ba", "Si", "Si", "Si", "Si", "Si", "Si", "Si", "Si", "Si", "Si", "Si", "Si", "C", "C", "C", "C", "C", "C", "C", "C", "Si", "Si", "Si", "Si", "Si", "Si", "Si", "Si", "C", "C", "C", "C", "C", "C", "C", "C", "Si", "Si", "Si", "Si", "Si", "Si", "Si", "Si", "C", "C", "C", "C", "C", "C", "C", "C", "Si", "Si", "Si", "Si", "Si", "Si", "Si", "Si", "C", "C", "C", "C", "C", "C", "C", "C", "Si", "Si", "Si", "Si", "Si", "Si", "Si", "Si", "C", "C", "C", "C", "C", "C", "C", "C", "Si", "Si", "Si", "Si", "Si", "Si", "Si", "Si", "C", "C", "C", "C", "C", "C", "C", "C", "Si", "Si", "Si", "Si", "Si", "Si", "Si", "Si", "C", "C", "C", "C", "C", "C", "C", "C", "Si", "Si", "Si", "Si", "Si", "Si", "Si", "Si", "C", "C", "C", "C", "C", "C", "C", "C", "Si", "Si", "Si", "Si", "Si", "Si", "Si", "Si", "C", "C", "C", "C", "C", "C", "C", "C", "Si", "Si", "Si", "Si", "Si", "Si", "Si", "Si", "C", "C", "C", "C", "C", "C", "C", "C", "Si", "Si", "Si", "Si", "Si", "Si", "Si", "Si", "C", "C", "C", "C", "C", "C", "C", "C", "Si", "Si", "Si", "Si", "Si", "Si", "Si", "Si", "Ba", "Ba", "Ba", "Ba", "Ba", "Ba", "Si", "Si", "Si", "Si", "Si", "Si", "Ba", "Ba", "Ba", "Ba", "Ba", "Ba", "Si", "Si", "Si", "Si", "Si", "Si"], "cartesian_positions_angstrom": [[4.541, 6.721, -17.311], [4.558, 2.558, -17.317], [4.514, 10.795, -17.106], [1.542, 0.643, -15.578], [1.537, 8.629, -15.574], [1.575, 4.63, -15.396], [4.616, 0.353, -14.224], [4.614, 8.898, -14.221], [4.619, 2.847, -14.166], [4.619, 6.406, -14.167], [2.868, 0.034, -12.526], [0.209, 0.032, -12.524], [2.866, 9.216, -12.524], [0.209, 9.217, -12.522], [0.204, 3.066, -12.502], [2.876, 3.067, -12.503], [0.204, 6.182, -12.502], [2.878, 6.184, -12.502], [0.017, 10.782, -11.482], [3.056, 10.782, -11.484], [0.028, 4.624, -11.452], [3.051, 4.625, -11.451], [0.033, 1.544, -11.418], [3.042, 1.546, -11.418], [0.033, 7.704, -11.418], [3.042, 7.704, -11.416], [4.616, 10.781, -10.4], [4.619, 4.624, -10.384], [4.617, 1.545, -10.372], [4.617, 7.702, -10.372], [1.538, 10.782, -10.334], [1.54, 4.624, -10.313], [1.538, 1.545, -10.292], [1.538, 7.702, -10.291], [4.617, 12.313, -9.295], [4.616, 9.248, -9.295], [4.617, 3.087, -9.288], [4.617, 6.16, -9.287], [1.538, 9.252, -9.247], [1.538, 12.31, -9.246], [1.539, 3.089, -9.238], [1.539, 6.158, -9.237], [3.087, 9.246, -8.17], [3.088, 12.313, -8.17], [6.147, 12.313, -8.17], [6.146, 9.246, -8.17], [3.088, 3.085, -8.165], [6.147, 3.086, -8.165], [3.088, 6.159, -8.165], [6.147, 6.159, -8.165], [3.084, 7.703, -7.086], [3.083, 1.541, -7.087], [6.15, 1.541, -7.086], [6.151, 7.703, -7.087], [3.084, 10.779, -7.081], [6.15, 10.779, -7.081], [6.15, 4.622, -7.078], [3.084, 4.622, -7.079], [1.539, 1.54, -5.995], [1.539, 7.7, -5.995], [1.539, 10.777, -5.992], [1.539, 4.62, -5.991], [4.618, 7.7, -5.988], [4.617, 1.54, -5.988], [4.617, 10.777, -5.984], [4.618, 4.62, -5.982], [1.539, 0.002, -4.905], [1.539, 3.079, -4.905], [1.539, 6.16, -4.905], [1.539, 9.237, -4.904], [4.618, 0.002, -4.899], [4.618, 3.079, -4.9], [4.618, 6.161, -4.9], [4.618, 9.237, -4.899], [3.079, 9.236, -3.81], [3.079, 0.0, -3.81], [3.079, 3.079, -3.81], [3.079, 6.157, -3.81], [6.157, 9.236, -3.81], [6.157, 0.0, -3.81], [6.157, 3.079, -3.81], [0.0, 6.157, -3.81], [3.079, 10.775, -2.721], [3.079, 1.539, -2.721], [3.079, 4.618, -2.721], [3.079, 7.696, -2.721], [6.157, 10.775, -2.721], [6.157, 1.539, -2.721], [6.157, 4.618, -2.721], [0.0, 7.696, -2.721], [4.618, 7.696, -1.633], [4.618, 10.775, -1.633], [4.618, 1.539, -1.633], [4.618, 4.618, -1.633], [1.539, 7.696, -1.633], [1.539, 10.775, -1.633], [1.539, 1.539, -1.633], [1.539, 4.618, -1.633], [4.618, 9.236, -0.544], [4.618, 0.0, -0.544], [4.618, 3.079, -0.544], [4.618, 6.157, -0.544], [1.539, 9.236, -0.544], [1.539, 0.0, -0.544], [1.539, 3.079, -0.544], [1.539, 6.157, -0.544], [0.0, 6.157, 0.544], [0.0, 9.236, 0.544], [0.0, 0.0, 0.544], [0.0, 3.079, 0.544], [3.079, 6.157, 0.544], [3.079, 9.236, 0.544], [3.079, 0.0, 0.544], [3.079, 3.079, 0.544], [0.0, 7.696, 1.633], [0.0, 10.775, 1.633], [0.0, 1.539, 1.633], [0.0, 4.618, 1.633], [3.079, 7.696, 1.633], [3.079, 10.775, 1.633], [3.079, 1.539, 1.633], [3.079, 4.618, 1.633], [1.539, 4.618, 2.721], [1.539, 7.696, 2.721], [1.539, 10.775, 2.721], [1.539, 1.539, 2.721], [4.618, 4.618, 2.721], [4.618, 7.696, 2.721], [4.618, 10.775, 2.721], [4.618, 1.539, 2.721], [1.539, 6.157, 3.81], [1.539, 9.236, 3.81], [1.539, 0.0, 3.81], [1.539, 3.079, 3.81], [4.618, 6.157, 3.81], [4.618, 9.236, 3.81], [4.618, 0.0, 3.81], [4.618, 3.079, 3.81], [3.079, 3.075, 4.9], [3.079, 6.155, 4.904], [3.079, 9.236, 4.9], [3.079, -0.002, 4.904], [6.158, 3.073, 4.894], [6.158, 6.155, 4.898], [6.157, 9.238, 4.894], [0.0, -0.002, 4.898], [6.157, 7.703, 5.98], [6.157, 4.606, 5.981], [6.157, 10.773, 5.987], [6.157, 1.537, 5.988], [3.079, 10.771, 5.996], [3.079, 7.7, 5.994], [3.079, 4.609, 5.996], [3.079, 1.54, 5.997], [1.53, 7.705, 7.075], [1.53, 4.599, 7.076], [4.628, 7.705, 7.076], [4.628, 4.601, 7.077], [1.534, 10.769, 7.082], [4.625, 10.769, 7.082], [1.534, 1.538, 7.083], [4.624, 1.537, 7.084], [1.519, 6.152, 8.137], [4.64, 6.153, 8.141], [1.534, 12.311, 8.167], [4.622, -0.005, 8.168], [1.528, 9.238, 8.189], [4.631, 9.238, 8.189], [4.63, 3.068, 8.192], [1.529, 3.067, 8.193], [3.077, 6.15, 9.165], [3.077, 12.307, 9.238], [3.08, 9.247, 9.258], [6.157, 12.309, 9.26], [0.003, 6.151, 9.259], [3.08, 3.058, 9.266], [6.159, 9.235, 9.311], [6.158, 3.07, 9.314], [3.076, 7.679, 10.24], [3.074, 4.627, 10.249], [3.078, 10.776, 10.344], [3.078, 1.523, 10.347], [6.156, 10.78, 10.378], [6.157, 1.523, 10.382], [0.004, 7.688, 10.39], [0.002, 4.618, 10.392], [4.534, 7.38, 11.35], [4.535, 4.926, 11.362], [1.628, 7.391, 11.366], [1.623, 4.916, 11.379], [4.589, 1.269, 11.45], [4.589, 11.019, 11.452], [1.568, 11.008, 11.452], [1.569, 1.283, 11.453], [6.124, 3.655, 13.609], [6.124, 8.589, 13.623], [6.159, 12.298, 13.866], [3.1, 6.136, 14.295], [3.06, 10.16, 14.57], [3.06, 2.125, 14.578], [6.02, 6.129, 16.198], [5.922, 10.258, 16.407], [5.918, 2.016, 16.424], [4.681, 4.132, 16.702], [4.685, 8.138, 16.698], [4.593, 12.296, 16.819], [1.584, 4.106, 18.225], [1.593, 8.162, 18.205], [1.55, 12.3, 18.302], [4.804, 6.126, 19.468], [4.779, 10.214, 19.508], [4.753, 2.072, 19.539], [1.623, 6.111, 21.032], [1.633, 10.231, 21.049], [1.584, 2.055, 21.066], [0.381, 4.099, 21.646], [0.421, 8.189, 21.57], [0.397, 12.265, 21.601]]}, "structure_relaxed_in_r2scan": {"lattice_angstrom": [[6.157, 0.0, 0.0], [0.0, 12.314, 0.0], [-1.113, 5.624, 40.182]], "species": ["Ba", "Ba", "Ba", "Ba", "Ba", "Ba", "Si", "Si", "Si", "Si", "Si", "Si", "Si", "Si", "Si", "Si", "Si", "Si", "C", "C", "C", "C", "C", "C", "C", "C", "Si", "Si", "Si", "Si", "Si", "Si", "Si", "Si", "C", "C", "C", "C", "C", "C", "C", "C", "Si", "Si", "Si", "Si", "Si", "Si", "Si", "Si", "C", "C", "C", "C", "C", "C", "C", "C", "Si", "Si", "Si", "Si", "Si", "Si", "Si", "Si", "C", "C", "C", "C", "C", "C", "C", "C", "Si", "Si", "Si", "Si", "Si", "Si", "Si", "Si", "C", "C", "C", "C", "C", "C", "C", "C", "Si", "Si", "Si", "Si", "Si", "Si", "Si", "Si", "C", "C", "C", "C", "C", "C", "C", "C", "Si", "Si", "Si", "Si", "Si", "Si", "Si", "Si", "C", "C", "C", "C", "C", "C", "C", "C", "Si", "Si", "Si", "Si", "Si", "Si", "Si", "Si", "C", "C", "C", "C", "C", "C", "C", "C", "Si", "Si", "Si", "Si", "Si", "Si", "Si", "Si", "C", "C", "C", "C", "C", "C", "C", "C", "Si", "Si", "Si", "Si", "Si", "Si", "Si", "Si", "C", "C", "C", "C", "C", "C", "C", "C", "Si", "Si", "Si", "Si", "Si", "Si", "Si", "Si", "C", "C", "C", "C", "C", "C", "C", "C", "Si", "Si", "Si", "Si", "Si", "Si", "Si", "Si", "Ba", "Ba", "Ba", "Ba", "Ba", "Ba", "Si", "Si", "Si", "Si", "Si", "Si", "Ba", "Ba", "Ba", "Ba", "Ba", "Ba", "Si", "Si", "Si", "Si", "Si", "Si"], "cartesian_positions_angstrom": [[4.56, 6.738, -17.38], [4.582, 2.527, -17.39], [4.51, 10.782, -17.175], [1.554, 0.576, -15.742], [1.545, 8.688, -15.74], [1.601, 4.626, -15.548], [4.62, 0.374, -14.237], [4.618, 8.861, -14.235], [4.619, 2.846, -14.206], [4.62, 6.389, -14.205], [2.89, 0.029, -12.55], [0.189, 0.031, -12.549], [2.889, 9.206, -12.549], [0.188, 9.205, -12.548], [0.193, 3.066, -12.531], [2.889, 3.064, -12.528], [0.193, 6.17, -12.531], [2.889, 6.171, -12.529], [0.02, 10.775, -11.499], [3.059, 10.775, -11.499], [0.025, 4.618, -11.457], [3.055, 4.618, -11.457], [0.036, 1.541, -11.429], [3.043, 1.54, -11.43], [0.036, 7.694, -11.429], [3.043, 7.696, -11.43], [4.618, 10.774, -10.413], [4.618, 4.618, -10.387], [4.618, 1.542, -10.382], [4.618, 7.694, -10.382], [1.54, 10.774, -10.351], [1.54, 4.618, -10.322], [1.54, 1.54, -10.304], [1.54, 7.696, -10.304], [4.619, 12.307, -9.301], [4.618, 9.242, -9.301], [4.619, 3.081, -9.288], [4.619, 6.155, -9.288], [1.539, 9.246, -9.254], [1.539, 12.303, -9.255], [1.539, 3.083, -9.241], [1.539, 6.153, -9.241], [3.089, 9.242, -8.177], [3.089, 12.307, -8.178], [6.147, 12.307, -8.177], [6.147, 9.242, -8.177], [3.089, 3.081, -8.169], [6.148, 3.08, -8.168], [3.088, 6.154, -8.17], [6.148, 6.154, -8.168], [3.084, 7.699, -7.093], [3.084, 1.535, -7.093], [6.152, 1.535, -7.092], [6.152, 7.7, -7.092], [3.085, 10.775, -7.088], [6.151, 10.774, -7.086], [6.15, 4.617, -7.083], [3.086, 4.618, -7.084], [1.54, 1.538, -5.997], [1.54, 7.697, -5.996], [1.54, 10.775, -5.994], [1.54, 4.617, -5.994], [4.618, 7.699, -5.99], [4.617, 1.537, -5.99], [4.617, 10.775, -5.987], [4.618, 4.617, -5.984], [1.539, 0.0, -4.909], [1.539, 3.077, -4.91], [1.539, 6.157, -4.91], [1.539, 9.235, -4.91], [4.618, -0.0, -4.904], [4.618, 3.076, -4.905], [4.618, 6.159, -4.905], [4.618, 9.236, -4.905], [3.079, 9.236, -3.81], [3.079, 0.0, -3.81], [3.079, 3.079, -3.81], [3.079, 6.157, -3.81], [6.157, 9.236, -3.81], [6.157, 0.0, -3.81], [6.157, 3.079, -3.81], [0.0, 6.157, -3.81], [3.079, 10.775, -2.721], [3.079, 1.539, -2.721], [3.079, 4.618, -2.721], [3.079, 7.696, -2.721], [6.157, 10.775, -2.721], [6.157, 1.539, -2.721], [6.157, 4.618, -2.721], [0.0, 7.696, -2.721], [4.618, 7.696, -1.633], [4.618, 10.775, -1.633], [4.618, 1.539, -1.633], [4.618, 4.618, -1.633], [1.539, 7.696, -1.633], [1.539, 10.775, -1.633], [1.539, 1.539, -1.633], [1.539, 4.618, -1.633], [4.618, 9.236, -0.544], [4.618, 0.0, -0.544], [4.618, 3.079, -0.544], [4.618, 6.157, -0.544], [1.539, 9.236, -0.544], [1.539, 0.0, -0.544], [1.539, 3.079, -0.544], [1.539, 6.157, -0.544], [0.0, 6.157, 0.544], [0.0, 9.236, 0.544], [0.0, 0.0, 0.544], [0.0, 3.079, 0.544], [3.079, 6.157, 0.544], [3.079, 9.236, 0.544], [3.079, 0.0, 0.544], [3.079, 3.079, 0.544], [0.0, 7.696, 1.633], [0.0, 10.775, 1.633], [0.0, 1.539, 1.633], [0.0, 4.618, 1.633], [3.079, 7.696, 1.633], [3.079, 10.775, 1.633], [3.079, 1.539, 1.633], [3.079, 4.618, 1.633], [1.539, 4.618, 2.721], [1.539, 7.696, 2.721], [1.539, 10.775, 2.721], [1.539, 1.539, 2.721], [4.618, 4.618, 2.721], [4.618, 7.696, 2.721], [4.618, 10.775, 2.721], [4.618, 1.539, 2.721], [1.539, 6.157, 3.81], [1.539, 9.236, 3.81], [1.539, 0.0, 3.81], [1.539, 3.079, 3.81], [4.618, 6.157, 3.81], [4.618, 9.236, 3.81], [4.618, 0.0, 3.81], [4.618, 3.079, 3.81], [3.079, 3.078, 4.908], [3.079, 6.157, 4.911], [3.079, 9.237, 4.908], [3.079, 0.001, 4.912], [6.157, 3.074, 4.9], [6.157, 6.158, 4.906], [6.157, 9.241, 4.9], [-0.0, 0.0, 4.907], [6.157, 7.707, 5.979], [6.157, 4.608, 5.979], [6.158, 10.775, 5.989], [6.157, 1.54, 5.989], [3.077, 10.772, 5.998], [3.078, 7.7, 5.997], [3.078, 4.614, 5.998], [3.078, 1.544, 5.999], [1.527, 7.71, 7.084], [1.527, 4.606, 7.084], [4.63, 7.709, 7.084], [4.63, 4.607, 7.084], [1.533, 10.775, 7.095], [4.624, 10.776, 7.093], [1.532, 1.541, 7.094], [4.624, 1.54, 7.094], [1.513, 6.158, 8.141], [4.643, 6.158, 8.142], [1.534, 12.315, 8.173], [4.621, 0.001, 8.172], [1.525, 9.242, 8.192], [4.63, 9.242, 8.189], [4.629, 3.075, 8.19], [1.526, 3.074, 8.192], [3.077, 6.158, 9.164], [3.078, 12.315, 9.259], [3.079, 9.252, 9.267], [6.156, 12.316, 9.282], [0.001, 6.159, 9.288], [3.078, 3.066, 9.269], [6.155, 9.246, 9.325], [6.156, 3.071, 9.324], [3.075, 7.673, 10.244], [3.074, 4.645, 10.246], [3.077, 10.782, 10.352], [3.077, 1.534, 10.352], [6.157, 10.796, 10.398], [6.156, 1.522, 10.397], [0.002, 7.695, 10.415], [0.001, 4.622, 10.414], [4.525, 7.444, 11.389], [4.526, 4.874, 11.39], [1.63, 7.455, 11.404], [1.628, 4.862, 11.404], [4.584, 1.385, 11.486], [4.584, 10.932, 11.486], [1.572, 10.932, 11.487], [1.571, 1.386, 11.487], [6.122, 3.793, 13.681], [6.123, 8.514, 13.68], [6.142, 12.313, 13.856], [3.116, 6.153, 14.266], [3.077, 10.202, 14.566], [3.075, 2.096, 14.569], [6.005, 6.15, 16.247], [5.93, 10.272, 16.448], [5.926, 2.03, 16.456], [4.653, 4.13, 16.78], [4.656, 8.171, 16.776], [4.576, 12.308, 16.869], [1.577, 4.107, 18.281], [1.578, 8.188, 18.277], [1.551, 12.31, 18.356], [4.722, 6.144, 19.51], [4.719, 10.232, 19.563], [4.687, 2.072, 19.572], [1.559, 6.13, 21.112], [1.587, 10.25, 21.141], [1.523, 2.066, 21.147], [0.284, 4.112, 21.712], [0.353, 8.205, 21.68], [0.329, 12.286, 21.7]]}}, {"contact_face": "(010)", "contact_strains_percent": [5.2, 0.2], "area_angstrom2": 66.3, "formula": "C63Ba18Si89", "electron_barrier_eV": 0.23, "hole_barrier_eV": 1.99, "interface_energy_J_per_m2": 1.65, "rough_electron_barriers_at_the_semiconductors_upper_and_lower_faces_from_the_field_in_its_middle_eV": [-0.18, 0.63], "k_mesh": [4, 4, 1], "largest_force_eV_per_angstrom": 0.117, "relaxation_settled": true, "thickest_mixed_layer_angstrom": 0.0, "contact_atoms": 36, "contact_atoms_over_3.6_angstrom_from_the_semiconductors": 24, "structure_from_the_learned_potential": {"lattice_angstrom": [[3.079, 6.157, 0.0], [-9.236, 3.079, 0.0], [2.503, 0.719, 39.394]], "species": ["Ba", "Ba", "Ba", "Si", "Si", "Si", "Si", "Si", "Si", "Si", "Si", "Si", "Si", "C", "C", "C", "C", "C", "C", "C", "Si", "Si", "Si", "Si", "Si", "Si", "Si", "C", "C", "C", "C", "C", "C", "C", "Si", "Si", "Si", "Si", "Si", "Si", "Si", "C", "C", "C", "C", "C", "C", "C", "Si", "Si", "Si", "Si", "Si", "Si", "Si", "C", "C", "C", "C", "C", "C", "C", "Si", "Si", "Si", "Si", "Si", "Si", "Si", "C", "C", "C", "C", "C", "C", "C", "Si", "Si", "Si", "Si", "Si", "Si", "Si", "C", "C", "C", "C", "C", "C", "C", "Si", "Si", "Si", "Si", "Si", "Si", "Si", "C", "C", "C", "C", "C", "C", "C", "Si", "Si", "Si", "Si", "Si", "Si", "Si", "C", "C", "C", "C", "C", "C", "C", "Si", "Si", "Si", "Si", "Si", "Si", "Si", "C", "C", "C", "C", "C", "C", "C", "Si", "Si", "Si", "Si", "Si", "Si", "Si", "Si", "Si", "Si", "Si", "Ba", "Ba", "Ba", "Ba", "Ba", "Ba", "Si", "Si", "Si", "Si", "Si", "Si", "Ba", "Ba", "Ba", "Ba", "Ba", "Ba", "Si", "Si", "Si", "Si", "Si", "Si", "Ba", "Ba", "Ba"], "cartesian_positions_angstrom": [[-3.486, 7.615, -13.321], [0.083, 2.832, -12.981], [0.015, 6.892, -12.761], [-2.753, 4.522, -12.21], [-6.334, 4.887, -12.038], [-6.317, 7.439, -11.999], [-4.54, 4.633, -10.479], [-1.893, 7.719, -10.421], [-1.21, 1.542, -10.335], [-1.304, 4.61, -10.33], [-4.464, 7.687, -10.287], [-7.938, 4.636, -10.256], [1.325, 4.597, -10.243], [-4.636, 3.106, -9.334], [-1.538, 6.182, -9.297], [-4.608, 6.122, -9.278], [-1.502, 3.078, -9.246], [1.546, 6.17, -9.241], [-7.718, 3.075, -9.236], [1.518, 3.075, -9.178], [-3.086, 3.078, -8.229], [-6.148, 3.101, -8.188], [-3.069, 6.14, -8.185], [-0.011, 6.205, -8.179], [-6.145, 6.143, -8.176], [-6.162, 9.219, -8.141], [-0.01, 3.083, -8.102], [-3.071, 7.698, -7.109], [-3.079, 4.605, -7.102], [-3.085, 1.567, -7.095], [-6.155, 4.617, -7.079], [-6.149, 7.679, -7.075], [-0.006, 4.653, -7.073], [-0.007, 1.528, -7.055], [-4.621, 1.547, -5.998], [-4.606, 7.693, -5.994], [-4.613, 4.615, -5.995], [-1.546, 4.626, -5.991], [1.54, 4.622, -5.986], [-1.55, 1.545, -5.984], [-7.693, 4.613, -5.981], [-1.541, 3.085, -4.9], [-1.543, 6.165, -4.904], [-7.698, 6.159, -4.9], [1.536, 6.161, -4.898], [-4.618, 3.08, -4.901], [-4.614, 6.155, -4.904], [-7.693, 3.073, -4.899], [0.0, 0.0, -3.81], [0.0, 3.079, -3.81], [-6.157, 3.079, -3.81], [-6.157, 6.157, -3.81], [0.0, 6.157, -3.81], [-3.079, 3.079, -3.81], [-3.079, 6.157, -3.81], [0.0, 1.539, -2.721], [0.0, 4.618, -2.721], [-6.157, 4.618, -2.721], [-6.157, 7.696, -2.721], [-3.079, 1.539, -2.721], [-3.079, 4.618, -2.721], [-3.079, 7.696, -2.721], [-4.618, 7.696, -1.633], [-7.696, 4.618, -1.633], [-4.618, 1.539, -1.633], [-4.618, 4.618, -1.633], [1.539, 4.618, -1.633], [-1.539, 1.539, -1.633], [-1.539, 4.618, -1.633], [-7.696, 3.079, -0.544], [-7.696, 6.157, -0.544], [-4.618, 3.079, -0.544], [-4.618, 6.157, -0.544], [1.539, 6.157, -0.544], [-1.539, 3.079, -0.544], [-1.539, 6.157, -0.544], [-3.079, 6.157, 0.544], [-6.157, 3.079, 0.544], [0.0, 6.157, 0.544], [-3.079, 3.079, 0.544], [-6.157, 6.157, 0.544], [0.0, 0.0, 0.544], [0.0, 3.079, 0.544], [-3.079, 7.696, 1.633], [-6.157, 4.618, 1.633], [-3.079, 1.539, 1.633], [-3.079, 4.618, 1.633], [-6.157, 7.696, 1.633], [0.0, 1.539, 1.633], [0.0, 4.618, 1.633], [-1.539, 4.618, 2.721], [-4.618, 1.539, 2.721], [1.539, 4.618, 2.721], [-1.539, 1.539, 2.721], [-4.618, 4.618, 2.721], [-4.618, 7.696, 2.721], [-7.696, 4.618, 2.721], [-1.539, 6.157, 3.81], [-4.618, 3.079, 3.81], [1.539, 6.157, 3.81], [-1.539, 3.079, 3.81], [-4.618, 6.157, 3.81], [-7.696, 3.079, 3.81], [1.539, 3.079, 3.81], [0.006, 3.073, 4.896], [0.01, 6.157, 4.897], [-6.16, 6.157, 4.897], [0.001, -0.003, 4.902], [-3.075, 3.066, 4.889], [-3.083, 6.166, 4.889], [-6.167, 3.074, 4.898], [-3.082, 4.617, 5.95], [0.037, 4.615, 5.987], [-6.193, 4.614, 5.989], [-0.011, 1.536, 6.004], [-6.142, 7.693, 6.005], [-3.07, 1.532, 6.01], [-3.088, 7.699, 6.012], [-1.53, 4.626, 7.0], [-4.63, 4.601, 7.008], [-4.618, 1.537, 7.08], [1.58, 4.608, 7.099], [-7.732, 4.613, 7.102], [-1.532, 1.539, 7.109], [-4.622, 7.688, 7.118], [-1.542, 3.131, 8.117], [-1.533, 6.141, 8.132], [-4.625, 3.087, 8.138], [-4.621, 6.098, 8.131], [1.578, 6.142, 8.222], [1.539, 3.069, 8.226], [-7.729, 3.083, 8.233], [-3.077, 3.321, 9.168], [-3.068, 5.894, 9.162], [-0.009, 5.969, 9.207], [-0.047, 3.39, 9.227], [-6.142, 3.259, 9.233], [-6.119, 5.843, 9.252], [-0.002, 0.002, 9.409], [-2.967, 1.661, 10.901], [-3.181, 7.545, 10.892], [-0.551, 1.89, 10.983], [-5.682, 7.353, 11.025], [-3.641, 4.616, 12.099], [0.642, 4.999, 12.201], [-7.278, 3.893, 12.355], [-1.924, 7.534, 14.547], [-1.045, 2.275, 14.623], [-6.007, 6.703, 14.815], [-3.522, 4.472, 15.585], [0.558, 5.472, 15.662], [-7.603, 3.483, 15.694], [-1.48, 4.972, 16.974], [2.633, 6.04, 17.051], [-5.542, 3.978, 16.989], [-3.018, 1.923, 17.936], [1.093, 2.936, 17.944], [-4.0, 7.058, 17.931], [-1.46, 4.96, 20.539], [2.619, 6.026, 20.605], [-5.55, 4.0, 20.569], [-2.966, 1.966, 21.52], [1.06, 2.883, 21.559], [-4.034, 7.072, 21.448], [-0.996, 2.369, 22.977], [-6.108, 6.512, 22.857], [-1.924, 7.606, 22.76], [0.471, 5.399, 23.77], [-7.545, 3.308, 23.793], [-3.385, 4.859, 23.878]]}, "structure_relaxed_in_r2scan": {"lattice_angstrom": [[3.079, 6.157, 0.0], [-9.236, 3.079, 0.0], [2.417, 0.667, 39.409]], "species": ["Ba", "Ba", "Ba", "Si", "Si", "Si", "Si", "Si", "Si", "Si", "Si", "Si", "Si", "C", "C", "C", "C", "C", "C", "C", "Si", "Si", "Si", "Si", "Si", "Si", "Si", "C", "C", "C", "C", "C", "C", "C", "Si", "Si", "Si", "Si", "Si", "Si", "Si", "C", "C", "C", "C", "C", "C", "C", "Si", "Si", "Si", "Si", "Si", "Si", "Si", "C", "C", "C", "C", "C", "C", "C", "Si", "Si", "Si", "Si", "Si", "Si", "Si", "C", "C", "C", "C", "C", "C", "C", "Si", "Si", "Si", "Si", "Si", "Si", "Si", "C", "C", "C", "C", "C", "C", "C", "Si", "Si", "Si", "Si", "Si", "Si", "Si", "C", "C", "C", "C", "C", "C", "C", "Si", "Si", "Si", "Si", "Si", "Si", "Si", "C", "C", "C", "C", "C", "C", "C", "Si", "Si", "Si", "Si", "Si", "Si", "Si", "C", "C", "C", "C", "C", "C", "C", "Si", "Si", "Si", "Si", "Si", "Si", "Si", "Si", "Si", "Si", "Si", "Ba", "Ba", "Ba", "Ba", "Ba", "Ba", "Si", "Si", "Si", "Si", "Si", "Si", "Ba", "Ba", "Ba", "Ba", "Ba", "Ba", "Si", "Si", "Si", "Si", "Si", "Si", "Ba", "Ba", "Ba"], "cartesian_positions_angstrom": [[-3.455, 7.695, -13.282], [0.064, 2.832, -12.97], [0.039, 6.933, -12.851], [-2.754, 4.531, -12.197], [-6.342, 4.894, -12.026], [-6.322, 7.418, -12.014], [-4.553, 4.628, -10.482], [-1.852, 7.698, -10.432], [-1.253, 1.539, -10.344], [-1.281, 4.607, -10.333], [-4.463, 7.684, -10.285], [-7.971, 4.637, -10.248], [1.306, 4.598, -10.253], [-4.634, 3.094, -9.334], [-1.538, 6.168, -9.283], [-4.611, 6.118, -9.268], [-1.498, 3.079, -9.24], [1.547, 6.158, -9.227], [-7.723, 3.073, -9.227], [1.517, 3.079, -9.17], [-3.084, 3.076, -8.228], [-6.148, 3.1, -8.19], [-3.068, 6.132, -8.183], [-0.011, 6.2, -8.173], [-6.148, 6.143, -8.17], [-6.168, 9.208, -8.138], [-0.012, 3.081, -8.099], [-3.07, 7.696, -7.102], [-3.083, 4.602, -7.091], [-3.083, 1.564, -7.083], [-6.159, 4.613, -7.071], [-6.146, 7.677, -7.059], [-0.005, 4.647, -7.06], [-0.008, 1.524, -7.047], [-4.621, 1.545, -5.999], [-4.605, 7.692, -5.992], [-4.616, 4.611, -5.994], [-1.547, 4.622, -5.991], [1.54, 4.62, -5.984], [-1.549, 1.543, -5.983], [-7.696, 4.611, -5.981], [-1.541, 3.083, -4.892], [-1.543, 6.162, -4.898], [-7.698, 6.156, -4.892], [1.537, 6.159, -4.891], [-4.619, 3.078, -4.895], [-4.612, 6.153, -4.897], [-7.692, 3.073, -4.892], [0.0, 0.0, -3.81], [0.0, 3.079, -3.81], [-6.157, 3.079, -3.81], [-6.157, 6.157, -3.81], [0.0, 6.157, -3.81], [-3.079, 3.079, -3.81], [-3.079, 6.157, -3.81], [0.0, 1.539, -2.721], [0.0, 4.618, -2.721], [-6.157, 4.618, -2.721], [-6.157, 7.696, -2.721], [-3.079, 1.539, -2.721], [-3.079, 4.618, -2.721], [-3.079, 7.696, -2.721], [-4.618, 7.696, -1.633], [-7.696, 4.618, -1.633], [-4.618, 1.539, -1.633], [-4.618, 4.618, -1.633], [1.539, 4.618, -1.633], [-1.539, 1.539, -1.633], [-1.539, 4.618, -1.633], [-7.696, 3.079, -0.544], [-7.696, 6.157, -0.544], [-4.618, 3.079, -0.544], [-4.618, 6.157, -0.544], [1.539, 6.157, -0.544], [-1.539, 3.079, -0.544], [-1.539, 6.157, -0.544], [-3.079, 6.157, 0.544], [-6.157, 3.079, 0.544], [0.0, 6.157, 0.544], [-3.079, 3.079, 0.544], [-6.157, 6.157, 0.544], [0.0, 0.0, 0.544], [0.0, 3.079, 0.544], [-3.079, 7.696, 1.633], [-6.157, 4.618, 1.633], [-3.079, 1.539, 1.633], [-3.079, 4.618, 1.633], [-6.157, 7.696, 1.633], [0.0, 1.539, 1.633], [0.0, 4.618, 1.633], [-1.539, 4.618, 2.721], [-4.618, 1.539, 2.721], [1.539, 4.618, 2.721], [-1.539, 1.539, 2.721], [-4.618, 4.618, 2.721], [-4.618, 7.696, 2.721], [-7.696, 4.618, 2.721], [-1.539, 6.157, 3.81], [-4.618, 3.079, 3.81], [1.539, 6.157, 3.81], [-1.539, 3.079, 3.81], [-4.618, 6.157, 3.81], [-7.696, 3.079, 3.81], [1.539, 3.079, 3.81], [0.005, 3.078, 4.897], [0.01, 6.161, 4.899], [-6.16, 6.157, 4.897], [0.001, -0.001, 4.902], [-3.075, 3.069, 4.89], [-3.082, 6.167, 4.89], [-6.166, 3.074, 4.898], [-3.08, 4.618, 5.945], [0.036, 4.62, 5.982], [-6.187, 4.614, 5.982], [-0.011, 1.54, 5.994], [-6.141, 7.695, 5.995], [-3.072, 1.536, 6.006], [-3.083, 7.699, 6.005], [-1.53, 4.633, 7.001], [-4.626, 4.602, 7.01], [-4.618, 1.541, 7.087], [1.583, 4.616, 7.098], [-7.731, 4.617, 7.094], [-1.53, 1.546, 7.11], [-4.62, 7.691, 7.111], [-1.534, 3.14, 8.113], [-1.533, 6.144, 8.128], [-4.62, 3.091, 8.145], [-4.617, 6.098, 8.121], [1.578, 6.148, 8.214], [1.543, 3.074, 8.212], [-7.723, 3.087, 8.212], [-3.062, 3.318, 9.186], [-3.071, 5.908, 9.179], [-0.01, 5.976, 9.226], [-0.035, 3.394, 9.24], [-6.148, 3.261, 9.249], [-6.119, 5.864, 9.257], [0.008, 0.016, 9.41], [-2.91, 1.668, 10.934], [-3.23, 7.534, 10.922], [-0.541, 1.916, 11.011], [-5.728, 7.359, 11.039], [-3.724, 4.607, 12.158], [0.586, 4.985, 12.268], [-7.368, 3.813, 12.459], [-1.93, 7.542, 14.572], [-1.081, 2.27, 14.577], [-6.018, 6.68, 14.78], [-3.505, 4.477, 15.566], [0.571, 5.508, 15.653], [-7.633, 3.45, 15.7], [-1.477, 4.985, 16.968], [2.613, 6.02, 17.051], [-5.549, 3.983, 16.975], [-3.013, 1.921, 17.929], [1.091, 2.937, 17.928], [-4.016, 7.047, 17.933], [-1.463, 4.97, 20.541], [2.631, 6.02, 20.604], [-5.544, 4.005, 20.574], [-2.958, 1.956, 21.49], [1.074, 2.892, 21.56], [-4.02, 7.064, 21.463], [-0.984, 2.399, 22.998], [-6.125, 6.504, 22.9], [-1.908, 7.596, 22.776], [0.453, 5.405, 23.784], [-7.524, 3.29, 23.795], [-3.359, 4.904, 23.936]]}}, {"contact_face": "(111)", "contact_strains_percent": [-0.2, -6.9], "area_angstrom2": 75.8, "formula": "C72Ba19Si102", "electron_barrier_eV": 0.49, "hole_barrier_eV": 1.74, "interface_energy_J_per_m2": 1.77, "rough_electron_barriers_at_the_semiconductors_upper_and_lower_faces_from_the_field_in_its_middle_eV": [0.81, 0.16], "k_mesh": [4, 2, 1], "largest_force_eV_per_angstrom": 0.065, "relaxation_settled": true, "thickest_mixed_layer_angstrom": 0.9, "contact_atoms": 39, "contact_atoms_over_3.6_angstrom_from_the_semiconductors": 25, "structure_from_the_learned_potential": {"lattice_angstrom": [[-6.157, 0.0, 0.0], [-3.079, -12.314, 0.0], [-0.474, -2.964, 37.86]], "species": ["Si", "Si", "Si", "Si", "Ba", "Ba", "Ba", "Si", "Si", "Si", "Si", "Si", "Si", "Si", "Si", "Si", "Si", "Si", "C", "C", "C", "C", "C", "C", "C", "C", "Si", "Si", "Si", "Si", "Si", "Si", "Si", "Si", "C", "C", "C", "C", "C", "C", "C", "C", "Si", "Si", "Si", "Si", "Si", "Si", "Si", "Si", "C", "C", "C", "C", "C", "C", "C", "C", "Si", "Si", "Si", "Si", "Si", "Si", "Si", "Si", "C", "C", "C", "C", "C", "C", "C", "C", "Si", "Si", "Si", "Si", "Si", "Si", "Si", "Si", "C", "C", "C", "C", "C", "C", "C", "C", "Si", "Si", "Si", "Si", "Si", "Si", "Si", "Si", "C", "C", "C", "C", "C", "C", "C", "C", "Si", "Si", "Si", "Si", "Si", "Si", "Si", "Si", "C", "C", "C", "C", "C", "C", "C", "C", "Si", "Si", "Si", "Si", "Si", "Si", "Si", "Si", "C", "C", "C", "C", "C", "C", "C", "C", "Si", "Si", "Si", "Si", "Si", "Si", "Si", "Si", "C", "C", "C", "C", "C", "C", "C", "C", "Si", "Si", "Si", "Si", "Si", "Si", "Si", "Si", "Si", "Si", "Si", "Ba", "Ba", "Ba", "Ba", "Si", "Si", "Si", "Si", "Ba", "Ba", "Ba", "Ba", "Si", "Si", "Si", "Si", "Ba", "Ba", "Ba", "Ba", "Si", "Si", "Si", "Si", "Ba", "Ba", "Ba", "Ba"], "cartesian_positions_angstrom": [[-5.166, -6.364, -15.669], [-4.008, -0.382, -15.535], [-5.652, -11.862, -13.841], [-6.532, -6.345, -13.639], [-3.435, -7.966, -13.378], [-2.887, -2.861, -13.063], [-5.84, -0.27, -12.682], [-6.115, -4.395, -12.17], [-6.182, -10.488, -12.001], [-6.264, -7.998, -11.927], [-4.39, -4.607, -10.388], [-1.719, -4.59, -10.374], [-1.785, -1.548, -10.336], [-4.406, -10.734, -10.313], [-4.274, -1.576, -10.308], [-7.935, -10.733, -10.292], [-7.978, -7.7, -10.297], [-4.402, -7.699, -10.289], [-1.566, -6.141, -9.294], [-7.709, -12.304, -9.284], [-4.597, -6.14, -9.289], [-4.61, -12.29, -9.276], [-4.59, -3.105, -9.256], [-1.538, -3.088, -9.252], [-4.605, -9.225, -9.229], [-7.741, -9.22, -9.225], [-6.16, -6.144, -8.211], [-6.144, -3.09, -8.202], [-6.156, -12.288, -8.19], [-6.158, -0.025, -8.175], [-6.169, -9.225, -8.173], [-3.065, -3.079, -8.146], [-3.08, -6.137, -8.142], [-3.092, -9.236, -8.098], [-6.162, -7.678, -7.11], [-6.155, -4.624, -7.104], [-6.153, -1.554, -7.1], [-3.076, -1.519, -7.098], [-6.163, -10.759, -7.09], [-3.082, -10.794, -7.072], [-3.083, -7.68, -7.065], [-3.075, -4.616, -7.061], [-1.536, -1.539, -5.998], [-4.615, -1.538, -5.997], [-4.623, -4.617, -5.987], [-1.529, -4.617, -5.987], [-4.624, -10.779, -5.985], [-7.691, -7.686, -5.985], [-4.629, -7.686, -5.985], [-7.696, -10.778, -5.983], [-7.696, -9.232, -4.905], [-1.535, -6.154, -4.899], [-1.537, -3.076, -4.906], [-4.621, -9.232, -4.906], [-4.622, -6.154, -4.899], [-4.619, -3.076, -4.906], [-4.618, -0.002, -4.903], [-1.54, -0.002, -4.904], [-6.157, -12.314, -3.81], [-6.157, -9.236, -3.81], [-6.157, -6.157, -3.81], [-3.079, -12.314, -3.81], [-3.079, -9.236, -3.81], [-3.079, -6.157, -3.81], [-3.079, -3.079, -3.81], [-6.157, -3.079, -3.81], [-6.157, -10.775, -2.721], [-6.157, -7.696, -2.721], [-6.157, -4.618, -2.721], [-3.079, -10.775, -2.721], [-3.079, -7.696, -2.721], [-3.079, -4.618, -2.721], [-3.079, -1.539, -2.721], [-6.157, -1.539, -2.721], [-1.539, -1.539, -1.633], [-4.618, -10.775, -1.633], [-4.618, -7.696, -1.633], [-4.618, -1.539, -1.633], [-7.696, -10.775, -1.633], [-7.696, -7.696, -1.633], [-1.539, -4.618, -1.633], [-4.618, -4.618, -1.633], [-1.539, 0.0, -0.544], [-4.618, -9.236, -0.544], [-4.618, -6.157, -0.544], [-4.618, 0.0, -0.544], [-7.696, -9.236, -0.544], [-1.539, -6.157, -0.544], [-1.539, -3.079, -0.544], [-4.618, -3.079, -0.544], [-6.157, -3.079, 0.544], [-3.079, -12.314, 0.544], [-3.079, -9.236, 0.544], [-3.079, -3.079, 0.544], [-6.157, -12.314, 0.544], [-6.157, -9.236, 0.544], [-6.157, -6.157, 0.544], [-3.079, -6.157, 0.544], [-6.157, -1.539, 1.633], [-3.079, -10.775, 1.633], [-3.079, -7.696, 1.633], [-3.079, -1.539, 1.633], [-6.157, -10.775, 1.633], [-6.157, -7.696, 1.633], [-6.157, -4.618, 1.633], [-3.079, -4.618, 1.633], [-4.618, -4.618, 2.721], [-4.618, -1.539, 2.721], [-7.696, -10.775, 2.721], [-1.539, -4.618, 2.721], [-1.539, -1.539, 2.721], [-4.618, -10.775, 2.721], [-4.618, -7.696, 2.721], [-7.696, -7.696, 2.721], [-4.618, -3.079, 3.81], [-7.696, -12.314, 3.81], [-7.696, -9.236, 3.81], [-1.539, -3.079, 3.81], [-4.618, -12.314, 3.81], [-4.618, -9.236, 3.81], [-4.618, -6.157, 3.81], [-1.539, -6.157, 3.81], [-3.081, -6.155, 4.895], [-3.08, -3.072, 4.908], [-6.155, -12.324, 4.901], [-6.156, -6.151, 4.897], [-6.157, -3.082, 4.908], [-3.078, -12.319, 4.896], [-3.079, -9.242, 4.897], [-6.155, -9.242, 4.891], [-6.152, -7.698, 5.966], [-3.081, -7.698, 5.978], [-3.089, -4.613, 5.99], [-6.151, -10.787, 5.981], [-6.156, -1.538, 5.997], [-3.077, -10.786, 5.991], [-6.161, -4.62, 6.014], [-3.076, -1.534, 6.025], [-7.683, -7.698, 7.042], [-4.628, -7.698, 7.056], [-1.568, -4.624, 7.087], [-7.683, -10.793, 7.066], [-4.62, -10.79, 7.074], [-4.605, -4.628, 7.102], [-4.638, -1.53, 7.106], [-1.513, -1.527, 7.109], [-7.672, -9.24, 8.114], [-1.564, -6.181, 8.143], [-4.622, -9.241, 8.136], [-4.614, -6.185, 8.181], [-1.543, -3.074, 8.185], [-4.629, -3.07, 8.198], [-7.699, -12.304, 8.203], [-4.593, -12.295, 8.22], [-6.188, -6.011, 9.224], [-3.055, -9.217, 9.206], [-6.174, -3.371, 9.257], [-6.149, -9.246, 9.217], [-3.068, -6.469, 9.259], [-3.081, -2.848, 9.27], [-3.066, -0.111, 9.319], [-3.055, -12.057, 9.327], [-2.97, -4.711, 10.886], [-6.439, -7.63, 10.952], [-6.032, -0.845, 11.468], [-7.21, -10.614, 11.92], [-6.071, -4.583, 12.158], [-3.58, -8.116, 12.274], [-2.857, -1.82, 12.394], [-4.124, -11.438, 13.052], [-3.032, -5.023, 13.232], [-2.822, -10.395, 14.825], [-1.578, -4.139, 14.931], [-7.29, -7.561, 14.899], [-5.849, -1.505, 14.924], [-5.821, -11.48, 15.848], [-4.465, -5.353, 15.994], [-4.092, -8.674, 16.037], [-2.741, -2.462, 16.185], [-2.9, -7.682, 17.948], [-1.422, -1.507, 17.981], [-1.334, -4.849, 18.28], [-2.748, -11.043, 18.221], [-5.885, -8.809, 18.902], [-4.433, -2.597, 19.025], [-4.28, -6.003, 19.295], [-5.741, -12.134, 19.291], [-3.115, -5.042, 21.218], [-4.451, -11.168, 21.141], [-1.363, -2.184, 21.328], [-2.709, -8.334, 21.296], [-6.146, -6.142, 22.218], [-7.311, -12.176, 22.394]]}, "structure_relaxed_in_r2scan": {"lattice_angstrom": [[-6.157, 0.0, 0.0], [-3.079, -12.314, 0.0], [-0.409, -2.998, 37.98]], "species": ["Si", "Si", "Si", "Si", "Ba", "Ba", "Ba", "Si", "Si", "Si", "Si", "Si", "Si", "Si", "Si", "Si", "Si", "Si", "C", "C", "C", "C", "C", "C", "C", "C", "Si", "Si", "Si", "Si", "Si", "Si", "Si", "Si", "C", "C", "C", "C", "C", "C", "C", "C", "Si", "Si", "Si", "Si", "Si", "Si", "Si", "Si", "C", "C", "C", "C", "C", "C", "C", "C", "Si", "Si", "Si", "Si", "Si", "Si", "Si", "Si", "C", "C", "C", "C", "C", "C", "C", "C", "Si", "Si", "Si", "Si", "Si", "Si", "Si", "Si", "C", "C", "C", "C", "C", "C", "C", "C", "Si", "Si", "Si", "Si", "Si", "Si", "Si", "Si", "C", "C", "C", "C", "C", "C", "C", "C", "Si", "Si", "Si", "Si", "Si", "Si", "Si", "Si", "C", "C", "C", "C", "C", "C", "C", "C", "Si", "Si", "Si", "Si", "Si", "Si", "Si", "Si", "C", "C", "C", "C", "C", "C", "C", "C", "Si", "Si", "Si", "Si", "Si", "Si", "Si", "Si", "C", "C", "C", "C", "C", "C", "C", "C", "Si", "Si", "Si", "Si", "Si", "Si", "Si", "Si", "Si", "Si", "Si", "Ba", "Ba", "Ba", "Ba", "Si", "Si", "Si", "Si", "Ba", "Ba", "Ba", "Ba", "Si", "Si", "Si", "Si", "Ba", "Ba", "Ba", "Ba", "Si", "Si", "Si", "Si", "Ba", "Ba", "Ba", "Ba"], "cartesian_positions_angstrom": [[-5.078, -6.311, -15.665], [-3.997, -0.321, -15.616], [-5.655, -11.863, -13.852], [-6.506, -6.331, -13.652], [-3.418, -7.923, -13.408], [-2.908, -2.816, -13.068], [-5.844, -0.247, -12.721], [-6.126, -4.386, -12.181], [-6.171, -10.475, -12.03], [-6.256, -8.0, -11.954], [-4.424, -4.607, -10.401], [-1.705, -4.594, -10.395], [-1.768, -1.546, -10.387], [-4.424, -10.752, -10.321], [-4.289, -1.582, -10.364], [-7.901, -10.748, -10.299], [-7.949, -7.704, -10.303], [-4.434, -7.712, -10.299], [-1.563, -6.145, -9.297], [-7.694, -12.308, -9.283], [-4.604, -6.149, -9.295], [-4.617, -12.292, -9.274], [-4.584, -3.114, -9.265], [-1.536, -3.099, -9.266], [-4.61, -9.232, -9.232], [-7.735, -9.225, -9.229], [-6.161, -6.146, -8.206], [-6.144, -3.094, -8.22], [-6.155, -12.292, -8.195], [-6.156, -0.03, -8.19], [-6.167, -9.233, -8.162], [-3.062, -3.081, -8.167], [-3.082, -6.139, -8.147], [-3.092, -9.244, -8.1], [-6.161, -7.683, -7.101], [-6.153, -4.625, -7.102], [-6.152, -1.558, -7.103], [-3.075, -1.527, -7.099], [-6.163, -10.765, -7.078], [-3.081, -10.798, -7.071], [-3.083, -7.685, -7.066], [-3.074, -4.619, -7.064], [-1.536, -1.542, -6.004], [-4.615, -1.541, -6.003], [-4.622, -4.618, -5.991], [-1.529, -4.619, -5.991], [-4.623, -10.782, -5.984], [-7.692, -7.688, -5.983], [-4.628, -7.688, -5.982], [-7.697, -10.781, -5.983], [-7.697, -9.234, -4.904], [-1.535, -6.156, -4.899], [-1.537, -3.078, -4.907], [-4.62, -9.234, -4.905], [-4.622, -6.155, -4.899], [-4.618, -3.078, -4.907], [-4.618, -0.005, -4.904], [-1.54, -0.006, -4.904], [-6.157, -12.314, -3.81], [-6.157, -9.236, -3.81], [-6.157, -6.157, -3.81], [-3.079, -12.314, -3.81], [-3.079, -9.236, -3.81], [-3.079, -6.157, -3.81], [-3.079, -3.079, -3.81], [-6.157, -3.079, -3.81], [-6.157, -10.775, -2.721], [-6.157, -7.696, -2.721], [-6.157, -4.618, -2.721], [-3.079, -10.775, -2.721], [-3.079, -7.696, -2.721], [-3.079, -4.618, -2.721], [-3.079, -1.539, -2.721], [-6.157, -1.539, -2.721], [-1.539, -1.539, -1.633], [-4.618, -10.775, -1.633], [-4.618, -7.696, -1.633], [-4.618, -1.539, -1.633], [-7.696, -10.775, -1.633], [-7.696, -7.696, -1.633], [-1.539, -4.618, -1.633], [-4.618, -4.618, -1.633], [-1.539, 0.0, -0.544], [-4.618, -9.236, -0.544], [-4.618, -6.157, -0.544], [-4.618, 0.0, -0.544], [-7.696, -9.236, -0.544], [-1.539, -6.157, -0.544], [-1.539, -3.079, -0.544], [-4.618, -3.079, -0.544], [-6.157, -3.079, 0.544], [-3.079, -12.314, 0.544], [-3.079, -9.236, 0.544], [-3.079, -3.079, 0.544], [-6.157, -12.314, 0.544], [-6.157, -9.236, 0.544], [-6.157, -6.157, 0.544], [-3.079, -6.157, 0.544], [-6.157, -1.539, 1.633], [-3.079, -10.775, 1.633], [-3.079, -7.696, 1.633], [-3.079, -1.539, 1.633], [-6.157, -10.775, 1.633], [-6.157, -7.696, 1.633], [-6.157, -4.618, 1.633], [-3.079, -4.618, 1.633], [-4.618, -4.618, 2.721], [-4.618, -1.539, 2.721], [-7.696, -10.775, 2.721], [-1.539, -4.618, 2.721], [-1.539, -1.539, 2.721], [-4.618, -10.775, 2.721], [-4.618, -7.696, 2.721], [-7.696, -7.696, 2.721], [-4.618, -3.079, 3.81], [-7.696, -12.314, 3.81], [-7.696, -9.236, 3.81], [-1.539, -3.079, 3.81], [-4.618, -12.314, 3.81], [-4.618, -9.236, 3.81], [-4.618, -6.157, 3.81], [-1.539, -6.157, 3.81], [-3.081, -6.158, 4.894], [-3.081, -3.066, 4.914], [-6.157, -12.324, 4.91], [-6.157, -6.15, 4.898], [-6.158, -3.08, 4.912], [-3.08, -12.318, 4.905], [-3.081, -9.242, 4.9], [-6.156, -9.244, 4.897], [-6.154, -7.695, 5.957], [-3.083, -7.7, 5.968], [-3.089, -4.616, 5.975], [-6.156, -10.789, 5.987], [-6.158, -1.538, 5.999], [-3.082, -10.783, 5.993], [-6.161, -4.621, 6.005], [-3.078, -1.527, 6.035], [-7.686, -7.7, 7.036], [-4.631, -7.699, 7.052], [-1.573, -4.623, 7.078], [-7.693, -10.788, 7.078], [-4.625, -10.786, 7.088], [-4.602, -4.624, 7.094], [-4.646, -1.531, 7.123], [-1.513, -1.528, 7.127], [-7.682, -9.23, 8.109], [-1.569, -6.184, 8.127], [-4.628, -9.227, 8.133], [-4.61, -6.183, 8.164], [-1.547, -3.09, 8.176], [-4.63, -3.085, 8.19], [-7.718, -12.301, 8.224], [-4.597, -12.293, 8.24], [-6.187, -6.003, 9.211], [-3.065, -9.209, 9.216], [-6.177, -3.378, 9.281], [-6.16, -9.234, 9.214], [-3.074, -6.443, 9.247], [-3.084, -2.91, 9.264], [-3.086, -0.065, 9.344], [-3.07, -12.025, 9.36], [-2.896, -4.736, 10.922], [-6.417, -7.587, 10.962], [-5.994, -0.634, 11.614], [-7.089, -10.487, 12.0], [-6.051, -4.528, 12.16], [-3.533, -8.04, 12.306], [-2.838, -1.808, 12.344], [-4.076, -11.335, 13.12], [-3.07, -4.916, 13.282], [-2.785, -10.374, 14.953], [-1.527, -4.138, 14.992], [-7.277, -7.483, 14.856], [-5.81, -1.478, 14.935], [-5.813, -11.459, 15.899], [-4.45, -5.341, 16.04], [-4.083, -8.635, 16.106], [-2.714, -2.432, 16.229], [-2.864, -7.675, 18.027], [-1.381, -1.506, 18.042], [-1.242, -4.849, 18.277], [-2.684, -11.03, 18.277], [-5.859, -8.804, 18.991], [-4.401, -2.601, 19.095], [-4.2, -5.978, 19.336], [-5.678, -12.124, 19.333], [-3.019, -5.041, 21.275], [-4.349, -11.144, 21.196], [-1.283, -2.154, 21.431], [-2.593, -8.332, 21.37], [-6.068, -6.127, 22.307], [-7.194, -12.157, 22.477]]}}, {"contact_face": "(111)", "contact_strains_percent": [-0.2, -6.9], "area_angstrom2": 75.8, "formula": "C80Ba20Si108", "electron_barrier_eV": 0.38, "hole_barrier_eV": 1.84, "interface_energy_J_per_m2": 1.74, "rough_electron_barriers_at_the_semiconductors_upper_and_lower_faces_from_the_field_in_its_middle_eV": [0.33, 0.44], "k_mesh": [4, 2, 1], "largest_force_eV_per_angstrom": 0.111, "relaxation_settled": true, "thickest_mixed_layer_angstrom": 0.0, "contact_atoms": 38, "contact_atoms_over_3.6_angstrom_from_the_semiconductors": 28, "structure_from_the_learned_potential": {"lattice_angstrom": [[-6.157, 0.0, 0.0], [-3.079, -12.314, 0.0], [0.499, 6.151, 40.395]], "species": ["Si", "Si", "Si", "Si", "Ba", "Ba", "Ba", "Ba", "Si", "Si", "Si", "Si", "Si", "Si", "Si", "Si", "Si", "Si", "C", "C", "C", "C", "C", "C", "C", "C", "Si", "Si", "Si", "Si", "Si", "Si", "Si", "Si", "C", "C", "C", "C", "C", "C", "C", "C", "Si", "Si", "Si", "Si", "Si", "Si", "Si", "Si", "C", "C", "C", "C", "C", "C", "C", "C", "Si", "Si", "Si", "Si", "Si", "Si", "Si", "Si", "C", "C", "C", "C", "C", "C", "C", "C", "Si", "Si", "Si", "Si", "Si", "Si", "Si", "Si", "C", "C", "C", "C", "C", "C", "C", "C", "Si", "Si", "Si", "Si", "Si", "Si", "Si", "Si", "C", "C", "C", "C", "C", "C", "C", "C", "Si", "Si", "Si", "Si", "Si", "Si", "Si", "Si", "C", "C", "C", "C", "C", "C", "C", "C", "Si", "Si", "Si", "Si", "Si", "Si", "Si", "Si", "C", "C", "C", "C", "C", "C", "C", "C", "Si", "Si", "Si", "Si", "Si", "Si", "Si", "Si", "C", "C", "C", "C", "C", "C", "C", "C", "Si", "Si", "Si", "Si", "Si", "Si", "Si", "Si", "C", "C", "C", "C", "C", "C", "C", "C", "Si", "Si", "Si", "Si", "Si", "Si", "Si", "Si", "Si", "Si", "Ba", "Ba", "Ba", "Ba", "Si", "Si", "Si", "Si", "Ba", "Ba", "Ba", "Ba", "Si", "Si", "Si", "Si", "Ba", "Ba", "Ba", "Ba", "Si", "Si", "Si", "Si", "Ba", "Ba", "Ba", "Ba"], "cartesian_positions_angstrom": [[-5.346, -10.488, -16.161], [-1.131, -4.28, -15.751], [-6.699, -12.066, -15.019], [-5.874, -5.329, -14.093], [-3.39, -11.378, -13.341], [-2.831, -6.344, -13.238], [-3.033, -2.491, -13.134], [-6.158, -9.149, -12.577], [-6.135, -4.288, -11.969], [-6.15, -1.87, -11.999], [-7.99, -10.789, -10.386], [-4.312, -7.665, -10.359], [-7.988, -7.673, -10.352], [-4.354, -10.78, -10.337], [-1.765, -4.606, -10.303], [-4.398, -4.606, -10.299], [-4.419, -1.545, -10.287], [-1.74, -1.542, -10.287], [-7.706, -9.236, -9.3], [-4.615, -9.22, -9.288], [-4.596, -6.144, -9.254], [-7.698, -12.311, -9.261], [-1.559, -6.142, -9.254], [-4.626, -12.314, -9.247], [-1.565, -3.081, -9.224], [-4.586, -3.08, -9.221], [-6.163, -9.222, -8.227], [-6.156, -6.151, -8.202], [-3.078, -9.236, -8.178], [-6.154, -3.086, -8.172], [-6.158, -0.018, -8.168], [-6.164, -12.278, -8.167], [-3.078, -6.153, -8.133], [-3.077, -3.074, -8.099], [-6.16, -7.692, -7.117], [-6.16, -10.746, -7.101], [-3.08, -10.78, -7.096], [-6.157, -4.623, -7.092], [-6.157, -1.551, -7.083], [-3.078, -7.702, -7.083], [-3.081, -1.512, -7.069], [-3.077, -4.618, -7.046], [-4.62, -10.768, -6.0], [-4.625, -7.699, -6.0], [-7.691, -7.698, -5.998], [-7.697, -10.767, -5.997], [-1.537, -1.533, -5.984], [-4.622, -1.534, -5.982], [-1.531, -4.62, -5.978], [-4.624, -4.62, -5.979], [-7.695, -9.233, -4.904], [-1.536, -6.161, -4.9], [-1.538, -3.075, -4.899], [-4.62, -9.234, -4.906], [-4.622, -6.161, -4.902], [-4.62, -3.076, -4.898], [-4.619, 0.007, -4.903], [-1.539, 0.007, -4.903], [-6.157, -12.314, -3.81], [-6.157, -9.236, -3.81], [-6.157, -6.157, -3.81], [-3.079, -12.314, -3.81], [-3.079, -9.236, -3.81], [-3.079, -6.157, -3.81], [-3.079, -3.079, -3.81], [-6.157, -3.079, -3.81], [-6.157, -10.775, -2.721], [-6.157, -7.696, -2.721], [-6.157, -4.618, -2.721], [-3.079, -10.775, -2.721], [-3.079, -7.696, -2.721], [-3.079, -4.618, -2.721], [-3.079, -1.539, -2.721], [-6.157, -1.539, -2.721], [-1.539, -1.539, -1.633], [-4.618, -10.775, -1.633], [-4.618, -7.696, -1.633], [-4.618, -1.539, -1.633], [-7.696, -10.775, -1.633], [-7.696, -7.696, -1.633], [-1.539, -4.618, -1.633], [-4.618, -4.618, -1.633], [-1.539, 0.0, -0.544], [-4.618, -9.236, -0.544], [-4.618, -6.157, -0.544], [-4.618, 0.0, -0.544], [-7.696, -9.236, -0.544], [-1.539, -6.157, -0.544], [-1.539, -3.079, -0.544], [-4.618, -3.079, -0.544], [-6.157, -3.079, 0.544], [-3.079, -12.314, 0.544], [-3.079, -9.236, 0.544], [-3.079, -3.079, 0.544], [-6.157, -12.314, 0.544], [-6.157, -9.236, 0.544], [-6.157, -6.157, 0.544], [-3.079, -6.157, 0.544], [-6.157, -1.539, 1.633], [-3.079, -10.775, 1.633], [-3.079, -7.696, 1.633], [-3.079, -1.539, 1.633], [-6.157, -10.775, 1.633], [-6.157, -7.696, 1.633], [-6.157, -4.618, 1.633], [-3.079, -4.618, 1.633], [-4.618, -4.618, 2.721], [-4.618, -1.539, 2.721], [-7.696, -10.775, 2.721], [-1.539, -4.618, 2.721], [-1.539, -1.539, 2.721], [-4.618, -10.775, 2.721], [-4.618, -7.696, 2.721], [-7.696, -7.696, 2.721], [-4.618, -3.079, 3.81], [-7.696, -12.314, 3.81], [-7.696, -9.236, 3.81], [-1.539, -3.079, 3.81], [-4.618, -12.314, 3.81], [-4.618, -9.236, 3.81], [-4.618, -6.157, 3.81], [-1.539, -6.157, 3.81], [-3.078, -6.162, 4.901], [-3.078, -3.081, 4.895], [-6.157, -12.31, 4.904], [-6.157, -6.168, 4.9], [-6.157, -3.086, 4.892], [-3.078, -12.31, 4.898], [-3.078, -9.232, 4.895], [-6.157, -9.238, 4.899], [-6.158, -1.545, 5.973], [-6.158, -4.628, 5.984], [-3.078, -1.544, 5.986], [-3.08, -4.619, 5.988], [-3.079, -10.76, 5.988], [-6.157, -7.71, 6.0], [-3.079, -7.702, 6.0], [-6.155, -10.765, 6.006], [-4.626, -1.55, 7.061], [-1.531, -1.549, 7.063], [-4.62, -4.624, 7.07], [-1.539, -4.623, 7.07], [-7.707, -10.758, 7.086], [-4.605, -10.76, 7.089], [-7.696, -7.712, 7.091], [-4.618, -7.713, 7.093], [-4.635, -0.005, 8.134], [-1.518, -0.004, 8.137], [-4.634, -3.087, 8.165], [-4.619, -6.166, 8.165], [-1.542, -6.166, 8.165], [-1.526, -3.087, 8.165], [-7.704, -9.229, 8.226], [-4.607, -9.232, 8.23], [-6.157, -12.297, 9.167], [-3.079, -3.092, 9.218], [-6.16, -6.134, 9.237], [-3.081, -6.192, 9.245], [-6.154, -0.024, 9.241], [-6.16, -3.084, 9.281], [-6.157, -9.224, 9.317], [-3.073, -9.25, 9.355], [-3.076, -1.518, 10.202], [-3.083, -4.648, 10.268], [-6.162, -10.805, 10.318], [-6.158, -7.633, 10.345], [-3.062, -10.834, 10.369], [-6.168, -4.595, 10.4], [-6.159, -1.571, 10.401], [-3.08, -7.712, 10.495], [-1.631, -1.284, 11.368], [-4.529, -1.296, 11.36], [-4.635, -11.103, 11.396], [-4.567, -4.814, 11.411], [-1.614, -4.836, 11.434], [-7.662, -11.126, 11.444], [-4.697, -7.318, 11.487], [-7.622, -7.307, 11.49], [-3.243, -2.949, 12.819], [-6.235, -8.089, 13.446], [-3.119, -9.453, 13.668], [-6.309, -2.893, 13.898], [-5.971, -12.025, 14.093], [-3.323, -5.833, 14.424], [-6.393, -6.526, 15.215], [-8.668, -11.983, 16.01], [-5.028, -7.584, 16.892], [-0.712, -1.35, 17.078], [-3.81, -2.411, 17.109], [-8.219, -8.683, 17.235], [-5.546, -11.038, 17.876], [-6.897, -4.888, 17.85], [-3.817, -5.904, 18.151], [-8.722, -12.052, 18.407], [-2.586, -6.862, 20.049], [-4.202, -0.684, 20.134], [-1.176, -1.648, 20.427], [-5.678, -7.844, 20.288], [-2.971, -10.256, 21.132], [-4.375, -4.103, 20.915], [-7.518, -5.137, 21.241], [-6.07, -11.267, 21.353], [-6.063, -6.025, 22.981], [-4.835, -12.168, 23.279], [-4.841, -0.839, 23.662], [-3.085, -7.019, 23.669], [-6.626, -9.427, 24.021], [-1.714, -3.281, 23.936]]}, "structure_relaxed_in_r2scan": {"lattice_angstrom": [[-6.157, 0.0, 0.0], [-3.079, -12.314, 0.0], [0.419, 6.086, 40.491]], "species": ["Si", "Si", "Si", "Si", "Ba", "Ba", "Ba", "Ba", "Si", "Si", "Si", "Si", "Si", "Si", "Si", "Si", "Si", "Si", "C", "C", "C", "C", "C", "C", "C", "C", "Si", "Si", "Si", "Si", "Si", "Si", "Si", "Si", "C", "C", "C", "C", "C", "C", "C", "C", "Si", "Si", "Si", "Si", "Si", "Si", "Si", "Si", "C", "C", "C", "C", "C", "C", "C", "C", "Si", "Si", "Si", "Si", "Si", "Si", "Si", "Si", "C", "C", "C", "C", "C", "C", "C", "C", "Si", "Si", "Si", "Si", "Si", "Si", "Si", "Si", "C", "C", "C", "C", "C", "C", "C", "C", "Si", "Si", "Si", "Si", "Si", "Si", "Si", "Si", "C", "C", "C", "C", "C", "C", "C", "C", "Si", "Si", "Si", "Si", "Si", "Si", "Si", "Si", "C", "C", "C", "C", "C", "C", "C", "C", "Si", "Si", "Si", "Si", "Si", "Si", "Si", "Si", "C", "C", "C", "C", "C", "C", "C", "C", "Si", "Si", "Si", "Si", "Si", "Si", "Si", "Si", "C", "C", "C", "C", "C", "C", "C", "C", "Si", "Si", "Si", "Si", "Si", "Si", "Si", "Si", "C", "C", "C", "C", "C", "C", "C", "C", "Si", "Si", "Si", "Si", "Si", "Si", "Si", "Si", "Si", "Si", "Ba", "Ba", "Ba", "Ba", "Si", "Si", "Si", "Si", "Ba", "Ba", "Ba", "Ba", "Si", "Si", "Si", "Si", "Ba", "Ba", "Ba", "Ba", "Si", "Si", "Si", "Si", "Ba", "Ba", "Ba", "Ba"], "cartesian_positions_angstrom": [[-5.217, -10.496, -16.291], [-1.11, -4.266, -15.816], [-6.675, -12.075, -15.18], [-5.831, -5.28, -14.143], [-3.404, -11.394, -13.389], [-2.795, -6.33, -13.234], [-3.043, -2.467, -13.201], [-6.206, -9.123, -12.622], [-6.136, -4.294, -12.002], [-6.144, -1.887, -11.977], [-7.945, -10.807, -10.411], [-4.354, -7.681, -10.394], [-7.934, -7.67, -10.372], [-4.405, -10.78, -10.374], [-1.739, -4.608, -10.312], [-4.419, -4.612, -10.314], [-4.434, -1.549, -10.286], [-1.725, -1.542, -10.287], [-7.705, -9.243, -9.305], [-4.607, -9.228, -9.289], [-4.595, -6.147, -9.267], [-7.703, -12.321, -9.259], [-1.56, -6.137, -9.254], [-4.622, -12.318, -9.253], [-1.568, -3.085, -9.226], [-4.588, -3.089, -9.223], [-6.159, -9.228, -8.235], [-6.154, -6.156, -8.204], [-3.075, -9.243, -8.194], [-6.156, -3.089, -8.163], [-6.159, -0.022, -8.169], [-6.163, -12.282, -8.17], [-3.08, -6.159, -8.139], [-3.079, -3.082, -8.095], [-6.159, -7.695, -7.113], [-6.158, -10.752, -7.096], [-3.078, -10.784, -7.091], [-6.155, -4.626, -7.086], [-6.159, -1.554, -7.073], [-3.077, -7.705, -7.08], [-3.081, -1.519, -7.066], [-3.08, -4.624, -7.041], [-4.619, -10.77, -6.001], [-4.625, -7.701, -6.002], [-7.69, -7.7, -6.0], [-7.696, -10.77, -5.999], [-1.539, -1.536, -5.98], [-4.621, -1.536, -5.979], [-1.531, -4.624, -5.978], [-4.625, -4.624, -5.976], [-7.695, -9.235, -4.904], [-1.536, -6.163, -4.899], [-1.538, -3.079, -4.897], [-4.619, -9.236, -4.904], [-4.622, -6.164, -4.899], [-4.62, -3.079, -4.895], [-4.618, 0.005, -4.901], [-1.539, 0.005, -4.901], [-6.157, -12.314, -3.81], [-6.157, -9.236, -3.81], [-6.157, -6.157, -3.81], [-3.079, -12.314, -3.81], [-3.079, -9.236, -3.81], [-3.079, -6.157, -3.81], [-3.079, -3.079, -3.81], [-6.157, -3.079, -3.81], [-6.157, -10.775, -2.721], [-6.157, -7.696, -2.721], [-6.157, -4.618, -2.721], [-3.079, -10.775, -2.721], [-3.079, -7.696, -2.721], [-3.079, -4.618, -2.721], [-3.079, -1.539, -2.721], [-6.157, -1.539, -2.721], [-1.539, -1.539, -1.633], [-4.618, -10.775, -1.633], [-4.618, -7.696, -1.633], [-4.618, -1.539, -1.633], [-7.696, -10.775, -1.633], [-7.696, -7.696, -1.633], [-1.539, -4.618, -1.633], [-4.618, -4.618, -1.633], [-1.539, 0.0, -0.544], [-4.618, -9.236, -0.544], [-4.618, -6.157, -0.544], [-4.618, 0.0, -0.544], [-7.696, -9.236, -0.544], [-1.539, -6.157, -0.544], [-1.539, -3.079, -0.544], [-4.618, -3.079, -0.544], [-6.157, -3.079, 0.544], [-3.079, -12.314, 0.544], [-3.079, -9.236, 0.544], [-3.079, -3.079, 0.544], [-6.157, -12.314, 0.544], [-6.157, -9.236, 0.544], [-6.157, -6.157, 0.544], [-3.079, -6.157, 0.544], [-6.157, -1.539, 1.633], [-3.079, -10.775, 1.633], [-3.079, -7.696, 1.633], [-3.079, -1.539, 1.633], [-6.157, -10.775, 1.633], [-6.157, -7.696, 1.633], [-6.157, -4.618, 1.633], [-3.079, -4.618, 1.633], [-4.618, -4.618, 2.721], [-4.618, -1.539, 2.721], [-7.696, -10.775, 2.721], [-1.539, -4.618, 2.721], [-1.539, -1.539, 2.721], [-4.618, -10.775, 2.721], [-4.618, -7.696, 2.721], [-7.696, -7.696, 2.721], [-4.618, -3.079, 3.81], [-7.696, -12.314, 3.81], [-7.696, -9.236, 3.81], [-1.539, -3.079, 3.81], [-4.618, -12.314, 3.81], [-4.618, -9.236, 3.81], [-4.618, -6.157, 3.81], [-1.539, -6.157, 3.81], [-3.079, -6.16, 4.903], [-3.078, -3.079, 4.894], [-6.157, -12.31, 4.906], [-6.157, -6.166, 4.902], [-6.157, -3.083, 4.894], [-3.078, -12.308, 4.9], [-3.078, -9.23, 4.897], [-6.157, -9.237, 4.901], [-6.157, -1.544, 5.973], [-6.157, -4.627, 5.987], [-3.078, -1.544, 5.984], [-3.079, -4.615, 5.988], [-3.077, -10.756, 5.99], [-6.157, -7.708, 6.001], [-3.079, -7.7, 6.002], [-6.155, -10.763, 6.006], [-4.624, -1.545, 7.062], [-1.531, -1.544, 7.063], [-4.619, -4.616, 7.074], [-1.54, -4.616, 7.074], [-7.705, -10.755, 7.092], [-4.605, -10.755, 7.093], [-7.695, -7.711, 7.096], [-4.619, -7.712, 7.098], [-4.629, -0.002, 8.13], [-1.519, -0.001, 8.132], [-4.634, -3.081, 8.164], [-4.617, -6.163, 8.166], [-1.544, -6.163, 8.166], [-1.525, -3.081, 8.162], [-7.7, -9.225, 8.232], [-4.608, -9.226, 8.236], [-6.153, -12.289, 9.171], [-3.078, -3.08, 9.216], [-6.16, -6.127, 9.236], [-3.081, -6.174, 9.253], [-6.151, -0.01, 9.238], [-6.16, -3.073, 9.29], [-6.156, -9.229, 9.335], [-3.072, -9.253, 9.364], [-3.072, -1.514, 10.202], [-3.086, -4.625, 10.27], [-6.156, -10.813, 10.344], [-6.158, -7.624, 10.351], [-3.062, -10.838, 10.36], [-6.168, -4.592, 10.387], [-6.154, -1.555, 10.394], [-3.079, -7.701, 10.514], [-1.627, -1.268, 11.369], [-4.522, -1.272, 11.366], [-4.616, -11.069, 11.432], [-4.57, -4.797, 11.417], [-1.614, -4.814, 11.434], [-7.674, -11.084, 11.476], [-4.7, -7.313, 11.504], [-7.618, -7.306, 11.501], [-3.195, -2.916, 12.798], [-6.247, -8.077, 13.505], [-3.136, -9.451, 13.737], [-6.272, -2.878, 13.89], [-5.962, -12.06, 14.093], [-3.28, -5.827, 14.314], [-6.353, -6.416, 15.192], [-8.657, -11.987, 16.04], [-4.97, -7.52, 16.831], [-0.789, -1.309, 17.15], [-3.853, -2.415, 17.11], [-8.197, -8.668, 17.216], [-5.556, -10.982, 17.856], [-6.924, -4.836, 17.847], [-3.859, -5.864, 18.2], [-8.745, -12.0, 18.459], [-2.581, -6.863, 20.016], [-4.212, -0.662, 20.114], [-1.175, -1.716, 20.474], [-5.677, -7.915, 20.23], [-2.96, -10.226, 21.173], [-4.365, -4.061, 20.904], [-7.51, -5.17, 21.24], [-6.066, -11.279, 21.339], [-6.056, -6.096, 22.912], [-4.781, -12.211, 23.203], [-4.803, -0.894, 23.759], [-3.082, -7.055, 23.652], [-6.642, -9.445, 23.993], [-1.693, -3.312, 23.962]]}}], "notes_on_the_results": {"notes": ["at electron barriers under 0.02 eV the Fermi level is inside r²SCAN's own conduction band, whose electrons may hold the barrier up", "the search could add or remove atoms at the chemical potentials given, as if from a reservoir, and the interface energy includes what that gained; had the two crystals been their only source, with pure elements left over, the same cells would give 2.01 J/m², or less if those elements reacted in turn"]}, "run_times": ["structure search with the learned potential PET-MAD, 4 runs (170 to 218 atoms): 698 to 944 s each on 16 vCPUs (AMD EPYC).", "r²SCAN relaxation in our DFT code, 4 runs (170 to 218 atoms): 116 to 827 s each on 16 vCPUs (Intel Xeon).", "r²SCAN single point in our DFT code (218 atoms): 865 s on 16 vCPUs (Intel Xeon).", "r²SCAN single point in our DFT code, 3 runs (170 to 208 atoms): 83 to 184 s each on 16 vCPUs (Intel Xeon)."]}